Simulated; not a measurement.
{"formula": "GeS", "space_group": "Pnma", "property": "relaxed structure and ground state", "method": {"name": "OFR2", "program": "VASP 6.6.1", "in_general": "The crystal is relaxed with density functional theory in VASP, a plane-wave PAW code, using OFR2, a meta-GGA functional that takes the density's Laplacian in place of the orbitals' kinetic energy, with spin. DFT starts from a learned potential's guess (PET-MAD or PET-OMat) where that lies near the starting structure, and from the starting structure too where the guess goes far. A few collinear magnetic orders are tried wherever a moment survives, and the relaxation keeps the starting symmetry unless such an order lowers it. All this is at 0 K, for perfectly ordered crystals, without zero-point energy, spin–orbit coupling, a Hubbard U or long-range dispersion forces. VASP gives the energies, forces and stresses, and our own optimiser moves the atoms and the cell, with the stress corrected for the finite cutoff. In our tests 14 of 17 magnets with up to four atoms gave a result, for 4 to 38 core-hours each, and most larger ones hadn't after three hours on 16 CPUs. Its stress missed its energy's slope by enough to move the volumes of elemental H, Mn and Fe by 4 to 5%, and its forces on Zr were noisy by up to 0.08 eV/Å. Two elements that it doesn't take here converged in it to energies that seem too low by over 0.1 eV per atom, and a compound could do the same.", "caveats": ["In our tests this functional took one or more elements, which it isn't run on, to energies that seem too low by over 0.1 eV per atom. A compound could do the same."]}, "values": {"volume_Å3_per_atom": 20.61, "density_g_per_cm3": 4.22, "formation_energy_eV_per_atom": -0.246, "band_gap_eV": 1.2, "least_direct_gap_eV": 1.2, "magnetic_order": "none"}, "structure": {"cell": {"a": 10.436, "b": 3.607, "c": 4.38}, "sites": [["Ge", "4c", 0.122, 0.25, 0.131], ["S", "4c", 0.349, 0.25, 0.995]], "relaxed_in": "OFR2", "starting_structure": "a measured one from the Crystallography Open Database", "before_relaxation": {"space_group": "Pnma", "cell": {"a": 10.47, "b": 3.641, "c": 4.297}, "sites": [["Ge", "4c", 0.122, 0.25, 0.127], ["S", "4c", 0.3491, 0.25, 0.9989]]}}, "measured": ["Measured at an unlisted temperature: a = 10.470 Å, b = 3.641 Å and c = 4.297 Å (Bissert and Hesse, Acta Crystallographica B 34, 1322, 1978; COD 2107064). The relaxed volume is 0.7% larger. In the measured cell, the relaxed fractional coordinates put every atom within 0.02 Å of its measured place."], "notes_on_the_results": {"notes": ["Relaxed GeS: space group Pnma, 8 atoms in the primitive cell, 20.61 Å³ per atom, 4.22 g/cm³", "Neighbours: Ge has 3 S (2 at 2.43 and 1 at 2.44 Å) [GeS₃ trigonal pyramid]. S has 3 Ge (2 at 2.43 and 1 at 2.44 Å). The shortest Ge–Ge distance is 3.32 Å.", "The strongest bonds, judged by their lengths, form layers, and the shortest contact between those is Ge–S at 3.29 Å.", "Formation energy: −0.246 eV per atom, from Ge (space group Fd-3m) and orthorhombic S₈ (space group Fddd).", "Magnetism: no moments survive from a start with parallel spins.", "Band gap (OFR2): 1.20 eV, direct, at Γ."]}, "run_times": {"this_calculation": ["VASP, OFR2 single point (8 atoms, 24 k-points, spin-polarised, light settings): 93 s on 4 vCPUs (AMD EPYC).", "The learned potential PET-OMat, finite-difference Hessian to precondition DFT's relaxation, 2 runs (8 atoms): 7 to 8 s each on 4 vCPUs (AMD EPYC).", "VASP, OFR2 relaxation (8 atoms, 24 k-points, 7 steps): 5.7 min on 4 vCPUs (AMD EPYC).", "VASP, OFR2 relaxation (8 atoms, 120 k-points, 6 steps): 6.2 min on 16 vCPUs (AMD EPYC).", "VASP, OFR2 single point with band energies (8 atoms, 60 k-points, bands at 131 k-points): 4.9 min on 4 vCPUs (AMD EPYC).", "Together these used 2.5 vCPU-hours."]}}